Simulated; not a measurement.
{"formula": "SnAs4Se7", "space_group": "P-3m1", "property": "lattice thermal conductivity", "of": {"temperature_K": 300}, "method": {"name": "harmonic phonons by finite displacements in r²SCAN+rVV10", "program": "Our DFT code for the forces and phonopy 4.13 for the interpolation, with our own scripts for the force constants and sums", "known_error": "In our tests of r²SCAN, 11 of 136 crystals with a measured structure had an imaginary mode, and in 7 crystals whose lowest mode was at 20i to 73i cm⁻¹, VASP's lay within 9 cm⁻¹ of it."}, "notes": ["The values leave out spin–orbit coupling."], "caution": "Some of these results are doubtful; see the notes after them.", "structure": {"cell": {"a": 3.837, "c": 22.207}, "sites": [["Sn", "1a", 0, 0, 0], ["As", "2d", "1/3", "2/3", 0.1644], ["As", "2d", "1/3", "2/3", 0.4222], ["Se", "1b", 0, 0, 0.5], ["Se", "2c", 0, 0, 0.2275], ["Se", "2d", "1/3", "2/3", 0.6422], ["Se", "2d", "1/3", "2/3", 0.9148]], "relaxed_in": "r²SCAN+rVV10", "starting_structure": "a calculated one from the Alexandria database"}, "values": {"conductivity_W_per_m_K": null}, "ground_state": {"method": "r²SCAN+rVV10", "program": "our DFT code", "energy_above_hull_meV_per_atom": 66, "magnetic_order": "none"}, "notes_on_the_results": {"notes": ["No conductivity was calculated, since the Boltzmann equation needs every phonon to be real.", "There are imaginary modes at 4 of the 4 wavevectors that were calculated. The lowest calculated mode is 67i cm⁻¹ at M. It has 84% of its kinetic energy on As and 16% on Se. As moves furthest. So the crystal would distort at 0 K, unless zero-point motion prevents it. Heat can make such a structure stable, which harmonic phonons can't show.", "The remaining notes are on the crystal's structure and ground state.", "In r²SCAN+rVV10, a gap as narrow as this crystal's is often half the real one, or less."]}, "run_times": {"this_property": ["Our DFT code, r²SCAN+rVV10 single point, 48 runs: from 14 s (12 atoms, 288 k-points) to 3.7 min (24 atoms, 144 k-points) on 16 vCPUs (Intel Xeon), summing to 79 min.", "Our DFT code, r²SCAN DFPT permittivity and Born charges with their ground state (12 atoms, 200 k-points, 768-point k-mesh for the density and further k-points of its own for the field's response): 2.5 min on 16 vCPUs (Intel Xeon).", "phonopy, phonon spectrum and thermal properties from given force constants (12 atoms): 9 s on 4 vCPUs (Intel Xeon).", "phonopy, phonon density of states from given force constants (12 atoms): 4 s on 4 vCPUs (Intel Xeon).", "Together these used 22 vCPU-hours."]}}